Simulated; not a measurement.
{"formula": "Zr2Se3S", "space_group": "Pmn2_1", "property": "surface energy and band edges", "of": {"face": "(0 0 1)", "terminations": ["2 Se, with 2 Zr at 1.60 Å beneath it as cut", "Se, with S at 0.18 Å beneath it as cut"]}, "method": {"name": "r²SCAN+rVV10 on a slab", "program": "dft"}, "notes": ["The cut breaks no bond between nearest neighbours.", "The slab's two sides differ, so its energy and stress are their means, and any pair of numbers is in the order of the terminations.", "The slab is bare and stoichiometric. A learned potential (PET-OMat) chose its cut."], "caution": "Some of these results are doubtful; see the notes after them.", "values": {"mean_surface_energy_J_per_m2": null, "ionisation_energy_eV": null, "electron_affinity_eV": null}, "structure": {"cell": {"a": 3.762, "b": 6.513, "c": 12.418}, "sites": [["Zr", "2a", 0, 0.0804, 0], ["Zr", "2a", 0, 0.4146, 0.4987], ["Se", "2a", 0, 0.4163, 0.1253], ["Se", "2a", 0, 0.7491, 0.8703], ["Se", "2a", 0, 0.75, 0.3713], ["S", "2a", 0, 0.0837, 0.6108]], "relaxed_in": "r²SCAN+rVV10", "starting_structure": "a calculated one from the Open Quantum Materials Database", "slab": {"atoms": 24, "thickness_A": 24.8, "surface_cell": {"a": 3.76, "b": 6.51, "gamma": 90.0}}}, "ground_state": {"method": "r²SCAN+rVV10", "program": "dft", "energy_above_hull_meV_per_atom": 7, "magnetic_order": "none"}, "notes_on_the_results": {"notes": ["As cut, the slab has an electric field inside, from a polar cut or from charge that passes between its sides, and it wasn't relaxed. Another termination of this face needn't have one. Such a field tilts a slab's levels, and makes its energy depend on its thickness. So its figures are unreliable, and none is given as a value.", "The remaining notes are on the crystal's structure and ground state.", "At its size, the gap in r²SCAN+rVV10 is typically 20 to 40% too narrow, by our tests, and can be under half the real one."], "on_the_method": {"known_error": "None applies, since it gives no value."}}, "run_times": {"this_property": ["The learned potential PET-OMat, first guess at the structure, which DFT may not use (12 atoms): 12 s on 4 vCPUs (AMD EPYC).", "The learned potential PET-OMat, screening and relaxations of candidate slabs (at most 128 atoms, 13 faces): 4.2 min on 16 vCPUs (AMD EPYC).", "r²SCAN+rVV10 single point (24 atoms, 40 k-points, cell with vacuum): 31 s on 16 vCPUs (Intel Xeon).", "r²SCAN+rVV10 single point (12 atoms, 120 k-points): 28 s on 4 vCPUs (Intel Xeon).", "r²SCAN+rVV10 single point with band energies, 2 runs (12 atoms, bands at 1 k-point): 17 s (48 k-points) and 20 s (64 k-points) on 4 vCPUs (Intel Xeon).", "HSE06 single point (12 atoms, 48 k-points): 31 s on 16 vCPUs (AMD EPYC).", "Together these used 89 vCPU-minutes."]}}